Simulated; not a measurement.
{"formula": "Sr2Zn4In3Ge", "space_group": "P-4m2", "property": "optical response and colour of a metal", "method": {"name": "r²SCAN", "program": "dft", "known_error": "In our tests on 21 metals, its reflectance near 633 nm missed the measured one by 4 percentage points in the median, but by 19 to 28 in copper, TiN and AuAl₂, and in an earlier test by 38 in VN."}, "notes": ["The spectrum is that of independent particles, without local fields or spin–orbit coupling. The free electrons' damping isn't calculated, but taken as 0.1 eV. The transitions between bands are smeared by 0.1 eV, and their lifetimes, which would smooth peaks and dips, are left out.", "A reflectance is a flat surface's at normal incidence, and the colour is that of its mirror reflection in daylight. They and ε are means over polarisations. The film is free-standing and has that mean ε, and the sunlight is AM1.5G. The sphere is far smaller than the wavelength, and a value for a range is a mean over photon energy. The dip is the lowest clear local minimum from 390 to 750 nm, and its place is only rough.", "The lowest plasmon is taken as the first energy at which ε₁ rises through zero with an ε₂ under 2, or under 5 if that zero is sharp. The strongest peak of energy loss can lie far higher. Over 8 eV ε₁ often grazes zero, so the plasmon can be many eV wide, and another zero could have counted. Its energy hasn't been tested against measurement."], "structure": {"cell": {"a": 4.519, "c": 11.327}, "sites": [["Sr", "2g", 0, 0.5, 0.2533], ["Zn", "1a", 0, 0, 0], ["Zn", "1b", 0.5, 0.5, 0], ["Zn", "2g", 0, 0.5, 0.6324], ["In", "1c", 0.5, 0.5, 0.5], ["In", "2g", 0, 0.5, 0.8666], ["Ge", "1d", 0, 0, 0.5]], "relaxed_in": "r²SCAN", "starting_structure": "a calculated one from the Alexandria database"}, "values": {"unscreened_plasma_energy_of_free_electrons_eV": 5.05, "least_unscreened_plasma_energy_over_polarisations_eV": 3.62, "polarisation_of_plasmon_and_onset": "across c", "lowest_plasmon_eV": 11.53, "interband_onset_eV": null, "reflectance_percent": {"450 nm": 51, "550 nm": 56, "633 nm": 57, "650 nm": 56}, "permittivity_at_633_nm": {"ε1": -4.2, "ε2": 19}, "dip_in_reflectance": {"wavelength_nm": 450, "reflectance_percent": 51}, "interband_ε2": {"0.5 eV": 76, "0.75 eV": 41, "1 eV": 23, "1.25 eV": 22, "1.5 eV": 16, "2 eV": 18, "3 eV": 17, "5 eV": 4.5}, "plasmonic_quality_−ε1/ε2_at_633_nm": 0.22, "colour_CIELAB": {"L*": 80, "a*": 0, "b*": 4, "C*": 4}, "sunlight_absorbed_by_an_opaque_piece_percent": 36, "daylight_through_a_10_nm_film_percent": 26, "width_of_hyperbolic_range_eV": 0.0, "absorption_of_a_small_sphere_in_water_um2_per_um3": {"400 to 700 nm": 16, "700 to 1350 nm": 6.6}, "mean_interband_ε2_from_800_to_2500_nm": 31}, "ground_state": {"method": "r²SCAN", "program": "dft", "energy_above_hull_meV_per_atom": 79, "magnetic_order": "none"}, "notes_on_the_results": {"notes": ["The free electrons' plasma energy is 5.05 eV (5.6 across c and 3.6 along c). The plasmon is given for light polarised across c, where the crystal conducts best. With the transitions between bands, the lowest plasmon lies at 11.53 eV, where that polarisation's ε₁ rises through zero and ε₂, with the free electrons' part, is 0.39.", "For light polarised across c, the ε₂ of the transitions between bands is already over 1 at 0.3 eV, the lowest energy that is looked at, so no onset is given. A clear window, in which it stays under 1 just above the plasmon, is looked for only where the plasmon lies under 5 eV.", "At 633 nm, by axis, ε is −8.3 + 21i across c and 4.1 + 15i along c. Depending on the polarisation, it reflects 63% across c and 45% along c, a contrast of 19 points by the unrounded values.", "The absorption of a small sphere of it in water has no strong, clear peak between 0.5 and 5 eV, but rises to 112 μm² per μm³ by 5 eV. The sphere's plasmon needs ε₁ near −3.5 and a small ε₂.", "From 1.64 eV to 2.96 eV, ε₁ is negative for one polarisation and positive for another. But to count as hyperbolic it has to be larger in size than ε₂ in both, and no such range is 0.05 eV wide. Within that stretch it comes nearest at 1.92 eV, where ε is −7.1 + 22i across c and 4.1 + 14i along c."]}, "run_times": {"this_property": ["r²SCAN single point with independent-particle optics (10 atoms, 256 k-points, 128-point k-mesh for the optics, 137 bands, k·p interpolation between the k-points): 1.9 min on 4 vCPUs (AMD EPYC)."]}}